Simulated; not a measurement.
{"formula": "TiNb3C4", "space_group": "Cmmm", "property": "relaxed structure and formation energy", "method": {"name": "r²SCAN", "program": "dft", "known_error": "On alloys and other crystals with few anions or none in our tests, it missed measured formation enthalpies by 0.05 eV per atom and volumes by 1.5% on average. Its competing phases and elements may have used one too. Put on one zero, their energies agreed within 0.13 meV per atom in nine of ten, but about one magnetic run in fifty ended in another state."}, "notes": ["A learned potential took the relaxation's first steps, and DFT finished it. No distortion of lower symmetry was looked for, except any that an order of spins or orbitals brings, so the crystal may be unstable against one.", "The hull is built from a list of measured and predicted phases of these elements, in the same method. Most of those were relaxed by a learned potential and then loosely by DFT, which in a few left the potential's cell as it was.", "In our tests the cohesive energies of 22 transition metals missed by 0.4 eV per atom on average, and a compound carries its elements' errors in proportion.", "The states at the Fermi level are averaged over about 0.1 eV.", "A label such as Nb1 counts that element's sites, in the structure's order.", "The formation energy is relative to ω-Ti (lower in r²SCAN than its usual form), bcc Nb and graphite.", "Our list of phases has no other structure of this formula, so none was compared."], "structure": {"cell": {"a": 6.293, "b": 8.89, "c": 3.143}, "sites": [["Ti", "2a", 0, 0, 0], ["Nb", "2b", 0.5, 0, 0], ["Nb", "4f", 0.25, 0.25, 0.5], ["C", "4h", 0.2458, 0, 0.5], ["C", "4i", 0, 0.2477, 0]], "relaxed_in": "r²SCAN", "before_relaxation": {"source": "a calculated one from the Alexandria database", "space_group": "Cmmm", "cell": {"a": 6.297, "b": 8.959, "c": 3.16}, "sites": [["Ti", "2a", 0, 0, 0], ["Nb", "2b", 0.5, 0, 0], ["Nb", "4f", 0.25, 0.25, 0.5], ["C", "4h", 0.2447, 0, 0.5], ["C", "4i", 0, 0.2472, 0]]}}, "values": {"formation_energy_eV_per_atom": -0.744, "energy_above_hull_meV_per_atom": 1, "cohesive_energy_eV_per_atom": 7.55, "band_gap_eV": 0.0, "states_at_fermi_level_per_eV_per_atom": 0.36, "unenhanced_sommerfeld_coefficient_mJ_per_K2_per_mol_of_atoms": 0.84, "density_g_per_cm3": 7.08, "volume_Å3_per_atom": 10.99, "magnetic_order": "none", "dimensions_of_bonding": 3, "is_polar": false, "nearest_neighbours_Å": {"Ti–C": 2.2, "Nb–C": 2.22}, "neighbours": {"Ti": "6 C (2 at 2.20 and 4 at 2.21 Å), 2 Ti at 3.14 Å and 10 Nb (8 at 3.14 and 2 at 3.15 Å) [TiC₆ octahedron]", "Nb1": "6 C at 2.24 Å, 10 Nb at 3.14 Å and 2 Ti at 3.15 Å [NbC₆ octahedron]", "Nb2": "6 C at 2.22 Å, 8 Nb (6 at 3.14 and 2 at 3.15 Å) and 4 Ti at 3.14 Å [NbC₆ octahedron]", "C1": "2 Ti at 2.21 Å and 4 Nb (2 at 2.22 and 2 at 2.24 Å)", "C2": "1 Ti at 2.20 Å and 5 Nb (4 at 2.22 and 1 at 2.24 Å)"}, "lowest_mixture_of_other_formulas": [{"formula": "TiNb2C3", "space_group": "C2/m", "share_of_atoms": 0.75, "formation_energy_eV_per_atom": -0.78, "structure_is_from": "Alexandria"}, {"formula": "Nb6C5", "space_group": "C2/m", "share_of_atoms": 0.229, "formation_energy_eV_per_atom": -0.699, "structure_is_from": "the Materials Project"}, {"formula": "C", "share_of_atoms": 0.021}], "energy_above_that_mixture_meV_per_atom": 1}, "notes_on_the_results": {"notes": ["The relaxed crystal is itself among the listed phases, one from Alexandria.", "No lower state came from starting with parallel spins."]}, "run_times": {"relaxation_and_ground_state": ["The learned potential PET-MAD, first guess at the structure, which DFT may not use (8 atoms): 12 s on 4 vCPUs (AMD EPYC).", "r²SCAN single point, 5 runs (8 atoms): from 9 s (120 k-points, spin-polarised) to 17 s (336 k-points, spin-polarised, light settings) on 4 vCPUs, summing to 58 s.", "r²SCAN relaxation, 2 runs (8 atoms): 6 s (432 k-points, 5 steps) and 7 s (960 k-points, 4 steps) on 16 vCPUs (AMD EPYC).", "r²SCAN single point with band energies (8 atoms, 540 k-points, bands at 406 k-points): 7 s on 16 vCPUs (AMD EPYC).", "Together these used 10 vCPU-minutes."]}}